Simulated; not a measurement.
{"formula": "SnIBr", "space_group": "P3m1", "property": "orbital make-up of the electronic states", "method": {"name": "r²SCAN+rVV10, with Löwdin's projections of the states", "program": "our DFT code", "known_error": "In our tests on 61 crystals, our DFT code and VASP agreed within 0.05 eV on a centre and 1 point on a share nine times in ten, but another choice of orbitals often changes a share by 10 to 60% of itself, and typically moves a centre by 0.1 eV, or by 0.3 for an early metal's d and 0.7 for a metal's p."}, "notes": ["Our DFT code projects the states on free atoms' orbitals, made orthogonal by Löwdin's method, and our own script averages over energy, so counts and shares are approximate.", "A shell's centre is the mean energy of the middle 80% of its filled states, over all its element's atoms, and its marks are the means around their 10% and 90% points. Its count includes its share of the bonds, so a formally empty shell has one too.", "Energies are from the valence-band top, and states are counted down to −17 eV. A shell may have gaps between its marks, so its centre is a mean and needn't be a level. Weight in a distant band can pull a mark far out, and the centre too.", "The shares of the highest filled and the lowest empty state are means over any states that are degenerate with them. Those within 0.3 eV can differ, since a flatter band nearby can outweigh that state.", "The rest of the states lies in shells that aren't named, such as most elements' outer s, or in no orbital, as between the atoms.", "These states are calculated without spin–orbit coupling, which would split Br 4p, I 5p and Sn 5p.", "The remaining notes are on the crystal's structure and ground state.", "The gap of a halide in r²SCAN+rVV10 is typically 25 to 35% too narrow, by our tests.", "With spin–orbit coupling a gap in r²SCAN+rVV10 is usually too narrow, so it needn't be nearer the real one than the gap without."], "caution": "The crystal's structure or ground state is in some doubt; see the notes after the results.", "structure": {"cell": {"a": 4.391, "c": 6.656}, "sites": [["Sn", "1a", 0, 0, 0], ["I", "1b", "1/3", "2/3", 0.2864], ["Br", "1c", "2/3", "1/3", 0.7575]], "relaxed_in": "r²SCAN+rVV10", "starting_structure": "a calculated one from the Alexandria database"}, "values": {"filled_shells": {"Sn 5s": {"electrons_per_atom": 2.0, "centre_eV": -5.18, "lower_mark_eV": -7.2, "upper_mark_eV": -0.3}, "Sn 5p": {"electrons_per_atom": 1.6, "centre_eV": null, "lower_mark_eV": null, "upper_mark_eV": -1.9}, "I 5p": {"electrons_per_atom": 5.2, "centre_eV": -1.95, "lower_mark_eV": -4.0, "upper_mark_eV": -0.5}, "Br 4p": {"electrons_per_atom": 5.3, "centre_eV": -2.53, "lower_mark_eV": -4.3, "upper_mark_eV": -0.8}}, "shares_within_0.3_eV_of_the_valence_band_top_percent": {"I 5p": 40, "Br 4p": 31, "Sn 5s": 25, "Sn 5p": 2, "the rest": 1}, "shares_within_0.3_eV_of_the_conduction_band_bottom_percent": {"Sn 5p": 78, "I 5p": 7, "Br 4p": 1, "Sn 5s": 1, "the rest": 14}, "shares_of_the_highest_filled_state_percent": {"I 5p": 42, "Br 4p": 28, "Sn 5s": 25, "Sn 5p": 2, "the rest": 2}, "shares_of_the_lowest_empty_state_percent": {"Sn 5p": 81, "I 5p": 3, "Sn 5s": 1, "the rest": 16}}, "ground_state": {"method": "r²SCAN+rVV10", "program": "our DFT code", "energy_above_hull_meV_per_atom": 38, "magnetic_order": "none"}, "notes_on_the_results": {"notes": ["Part of Sn 5p lies far down, among the s bands, which pull its lower mark down to −12.4 eV, and can pull its centre too, which comes out at −3.84 eV, so neither is given as a value.", "The remaining notes are on the crystal's structure and ground state.", "The crystal lies 38 meV per atom above another structure of this formula, one from the Materials Project in space group Pnma."]}, "run_times": {"this_property": ["Our DFT code, r²SCAN+rVV10 single point with density of states (3 atoms, 196 k-points, 2,025-point k-mesh for the density of states): 34 s on 4 vCPUs (Intel Xeon)."]}}